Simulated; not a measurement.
{"formula": "Ti4Ru7Sb6", "space_group": "Im-3m", "property": "optical response and colour of a metal", "method": {"name": "r²SCAN", "program": "dft", "known_error": "In our tests on 21 metals, its reflectance near 633 nm missed the measured one by 4 percentage points in the median, but by 19 to 28 in copper, TiN and AuAl₂, and in an earlier test by 38 in VN."}, "notes": ["The spectrum is that of independent particles, without local fields or spin–orbit coupling. The free electrons' damping isn't calculated, but taken as 0.1 eV. The transitions between bands are smeared by 0.1 eV, and their lifetimes, which would smooth peaks and dips, are left out.", "A reflectance is a flat surface's at normal incidence, and the colour is that of its mirror reflection in daylight. They and ε are means over polarisations. The film is free-standing and has that mean ε, and the sunlight is AM1.5G. The sphere is far smaller than the wavelength, and a value for a range is a mean over photon energy. The dip is the lowest clear local minimum from 390 to 750 nm, and its place is only rough.", "The lowest plasmon is taken as the first energy at which ε₁ rises through zero with an ε₂ under 2, or under 5 if that zero is sharp. The strongest peak of energy loss can lie far higher. Over 8 eV ε₁ often grazes zero, so the plasmon can be many eV wide, and another zero could have counted. Its energy hasn't been tested against measurement."], "values": {"unscreened_plasma_energy_of_free_electrons_eV": 1.68, "lowest_plasmon_eV": 20.05, "interband_onset_eV": null, "reflectance_percent": {"450 nm": 53, "550 nm": 57, "633 nm": 52, "650 nm": 51}, "permittivity_at_633_nm": {"ε1": 14, "ε2": 25}, "dip_in_reflectance": {"wavelength_nm": 670, "reflectance_percent": 51}, "interband_ε2": {"0.5 eV": 32, "0.75 eV": 43, "1 eV": 24, "1.25 eV": 26, "1.5 eV": 35, "2 eV": 26, "3 eV": 19, "5 eV": 8.1}, "colour_CIELAB": {"L*": 80, "a*": -4, "b*": 3, "C*": 5}, "sunlight_absorbed_by_an_opaque_piece_percent": 45, "daylight_through_a_10_nm_film_percent": 15, "absorption_of_a_small_sphere_in_water_um2_per_um3": {"400 to 700 nm": 10, "700 to 1350 nm": 3.5}, "mean_interband_ε2_from_800_to_2500_nm": 32}, "structure": {"cell": {"a": 8.374}, "sites": [["Ti", "8c", 0.25, 0.25, 0.25], ["Ru", "2a", 0, 0, 0], ["Ru", "12d", 0.25, 0, 0.5], ["Sb", "12e", 0.3099, 0, 0]], "relaxed_in": "r²SCAN", "starting_structure": "a guess, made by putting other elements into a known structure and scaling its cell"}, "ground_state": {"method": "r²SCAN", "program": "dft", "energy_above_hull_meV_per_atom": 294, "magnetic_order": "none"}, "notes_on_the_results": {"notes": ["The mean ε₁ first rises through zero at 0.24 eV, but with an ε₂ of 65 that is too damped to count as a plasmon. The lowest zero that is sharp, or has little loss, is the plasmon at 20.05 eV.", "Up to 8 eV, the mean ε₂ of the transitions between bands has local peaks of 44 at 0.7 eV, 35 at 1.5 eV and 30 at 2.2 eV. It is already over 1 at 0.3 eV, the lowest energy that is looked at, so no onset is given. A clear window, in which it stays under 1 just above the plasmon, is looked for only where the plasmon lies under 5 eV.", "The absorption of a small sphere of it in water has no strong, clear peak between 0.5 and 5 eV, but rises to 56 μm² per μm³ by 5 eV. The sphere's plasmon needs ε₁ near −3.5 and a small ε₂."]}, "run_times": {"this_property": ["r²SCAN single point with independent-particle optics (17 atoms, 6×6×6 k-mesh, 270 bands, k·p interpolation between the k-points): 3.2 min on 4 vCPUs (Intel Xeon)."]}}